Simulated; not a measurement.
{"formula": "Cs3Ac2NpS6", "space_group": "C2/m", "property": "effective masses", "method": {"name": "r²SCAN+rVV10 without spin–orbit coupling or phonons, as the bare bands' conductivity masses, averaged over each edge's carriers at 300 K", "program": "The DFT code and BoltzTraP2 26.3.1"}, "notes": ["A carrier's mass is the harmonic mean over directions.", "The distance to the next band is the least at one k-point, among the states within 0.1 eV of the edge.", "The masses are averaged over magnetic domains.", "The moments are held in their order, which a real crystal may have lost at 300 K. Another order, even of nearly the same energy, can halve or double a heavy mass.", "Values are capped at 50 mₑ. A heavier mass is only rough, and the interpolation's noise can make it far too light.", "In reality an actinide's 5f bands are much changed by spin–orbit coupling and by correlation, which are left out, so the figures for any edge that is made of them are only a rough guide.", "The remaining notes are on the crystal's structure and ground state.", "A partly filled 5f shell has several states in r²SCAN, and a calculation can end in one that is up to 0.1 eV per atom above the lowest, with another gap and another ranking of the magnetic orders.", "The ground state's moments on neptunium are the spins alone, without the orbital moments that spin–orbit coupling brings. The real moments on neptunium, and their order, may be quite different, or they may vanish.", "r²SCAN puts the filled 5f levels of neptunium too high and the empty ones too low, so the real gap may be much wider than r²SCAN's.", "With spin–orbit coupling a gap in r²SCAN+rVV10 is usually too narrow, so it needn't be nearer the real one than the gap without.", "r²SCAN+rVV10 can choose the wrong magnetic order, or give one to a crystal that really has none."], "caution": "Some of these results are doubtful; see the notes after them.", "structure": {"cell": {"a": 7.564, "b": 13.099, "c": 8.432, "beta": 107.4}, "sites": [["Cs", "2a", 0, 0, 0], ["Cs", "4g", 0, 0.3317, 0], ["Ac", "4h", 0, 0.1665, 0.5], ["Np", "2d", 0, 0.5, 0.5], ["S", "4i", 0.2442, 0, 0.692], ["S", "8j", 0.2236, 0.34, 0.691]], "relaxed_in": "r²SCAN+rVV10", "starting_structure": "a calculated one from the Alexandria database"}, "values": {"electron_mass_mₑ": 0.54, "electron_masses_by_direction_mₑ": {"along b": 0.5, "at 6° from a": 0.51, "at 6° from the normal to the ab plane": 0.61}, "electron_density_of_states_mass_mₑ": 1.2, "effective_density_of_conduction_states_at_300_K_per_cm3": 3.3e+19, "distance_to_the_next_conduction_band_of_its_spin_eV": 0.3, "hole_mass_mₑ": 42, "hole_masses_by_direction_mₑ": {"along a": 25, "along b": 34, "normal to the ab plane": "over 50"}, "hole_density_of_states_mass_mₑ": 16, "effective_density_of_valence_states_at_300_K_per_cm3": 1.7e+21, "distance_to_the_next_valence_band_of_its_spin_eV": 0.0}, "ground_state": {"method": "r²SCAN+rVV10", "program": "dft", "energy_above_hull_meV_per_atom": 7, "magnetic_order": "antiferromagnetic"}, "notes_on_the_results": {"notes": ["Holes: 25.4 mₑ along a, 33.6 along b and 380 normal to the ab plane, with a harmonic mean of 41.8. Their density-of-states mass, with all bands and valleys, is 16.3 mₑ. At the edge's own wavevector, the next band of its spin lies 0.02 eV lower. Among the states within 0.1 eV of the edge, that vertical distance falls to zero.", "The gap of these bands, 1.23 eV, is well under HSE06's, 2.17, so their edges may be other states than the real ones, or have other shapes.", "The magnetic cell is twice as large as the crystal's primitive cell. That folds the bands, so the next band can be the same one, brought from another wavevector.", "A check of the slopes at some points suggests that the interpolation makes the holes about 8% too heavy.", "The remaining notes are on the crystal's structure and ground state.", "The spins lie 7.6 Å or more apart and hardly couple, so they would be paramagnetic at all but the lowest temperatures."], "on_the_method": {"known_error": "We have no test on magnets or on bands as narrow as its holes', whose masses depend strongly on the functional, and whose real carriers often hop as small polarons."}}, "run_times": {"this_property": ["r²SCAN+rVV10 single point with band energies, 6 runs (24 atoms, 48 k-points, spin-polarised): from 9.7 min (bands at 103 k-points) to 41 min (bands at 263 k-points) on 16 vCPUs, summing to 2.8 h.", "BoltzTraP2, band interpolation and Boltzmann transport (24 atoms, 14 bands, 664 irreducible k-points): 32 s on 4 vCPUs (Intel Xeon).", "Together these used 44 vCPU-hours."]}}